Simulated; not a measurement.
{"formula": "HfCrB4", "space_group": "Cmmm", "property": "altermagnetism and spin splitting", "method": {"name": "r²SCAN", "program": "dft", "known_error": "Its classing of a given order agreed with a second analysis for all 137 antiferromagnets in our tests, so it is as sure as the calculated order and structure."}, "notes": ["In the calculated order, spins are opposed in all of the Cr–Cr pairs at 2.46 Å and in none at 3.27 Å. The real crystal's pattern can be another.", "The values leave out spin–orbit coupling.", "The remaining notes are on the crystal's structure and ground state.", "r²SCAN puts the magnetic metals Cr, Fe and Co too low in energy beside many of their compounds, so one that has been made can seem unstable, most of all where that element is among its competing phases.", "r²SCAN can give a metal moments that are too large, or that the real one lacks, and can choose the wrong order."], "structure": {"cell": {"a": 7.142, "b": 9.133, "c": 3.266}, "sites": [["Hf", "4i", 0, 0.1987, 0], ["Cr", "4g", 0.3275, 0, 0], ["B", "4h", 0.1203, 0, 0.5], ["B", "4j", 0, 0.4058, 0.5], ["B", "8q", 0.2248, 0.3409, 0.5]], "relaxed_in": "r²SCAN", "starting_structure": "a calculated one, made by putting other elements into a structure from the Materials Project or the Crystallography Open Database and relaxing it with the learned potential PET-OMat"}, "values": {"is_altermagnet": false, "largest_spin_moment_within_a_sphere_μB": 1.2}, "ground_state": {"method": "r²SCAN", "program": "dft", "energy_above_hull_meV_per_atom": 22, "magnetic_order": "antiferromagnetic"}, "notes_on_the_results": {"notes": ["It isn't an altermagnet, since a translation takes one spin's atoms to the other's, which makes the two spins' bands the same at every k-point. None of the orders that were searched is one."]}}